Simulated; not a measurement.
{"formula": "TlPtH2Cl8", "space_group": "C2/m", "property": "band gap", "method": {"name": "HSE06, without phonons or spin–orbit coupling, but for the values that name the coupling", "program": "dft", "known_error": "We have no test on such magnets, and in our tests on 44 magnetic insulators of 3d metals HSE06 missed the measured gap by 0.7 eV on average."}, "notes": ["Whether the gap is direct is judged in the zone of the magnetic cell, which is twice as large as the crystal's primitive cell and folds its bands.", "That is with the moments along c, and is only an estimate, since a magnet's band edges may be other states in the two methods.", "The remaining notes are on the crystal's structure and ground state.", "r²SCAN+rVV10 can choose the wrong magnetic order, or give one to a crystal that really has none."], "values": {"band_gap_eV": 0.82, "gap_type": "indirect", "least_direct_gap_eV": 0.98, "band_gap_with_spin_orbit_eV": 0.81, "sizes_of_the_largest_moments_within_atomic_spheres_μB": {"Tl": 0.27, "Cl": 0.11}}, "structure": {"cell": {"a": 10.024, "b": 7.208, "c": 7.703, "beta": 95.47}, "sites": [["Tl", "2a", 0, 0, 0], ["Pt", "2c", 0, 0, 0.5], ["H", "4i", 0.2731, 0, 0.7846], ["Cl", "4i", 0.2336, 0, 0.5242], ["Cl", "4i", 0.2993, 0, 0.9592], ["Cl", "8j", 0.0039, 0.2334, 0.7085]], "relaxed_in": "r²SCAN+rVV10", "starting_structure": "a calculated one from the Alexandria database"}, "ground_state": {"method": "r²SCAN+rVV10", "program": "dft", "energy_above_hull_meV_per_atom": 51, "band_gap_eV": 0.33, "band_gap_with_spin_orbit_eV": 0.33, "magnetic_order": "antiferromagnetic"}, "notes_on_the_results": {"notes": ["The gap with spin–orbit coupling is HSE06's, less the 0.01 eV that the coupling takes from the gap in r²SCAN+rVV10 on this structure.", "The coupling changes the ground state's gap by at most a third, and on average narrows its direct gaps by under a third of the least one, so the bands are taken not to be inverted by it.", "The remaining notes are on the crystal's structure and ground state.", "The crystal's relaxation began in space group P-1 with 12 atoms in the primitive cell, and ended within 0.03 Å of the higher symmetry of space group C2/m."]}, "run_times": {"this_property": ["HSE06 single point with band energies (24 atoms, 18 k-points, bands at 8 k-points, spin-polarised): 64 s on 32 vCPUs (Intel Xeon).", "PBEsol+U single point (24 atoms, 4 k-points, spin-polarised): 9 s on 4 vCPUs (Intel Xeon).", "HSE06 single point (24 atoms, 18 k-points, spin-polarised): 32 s on 32 vCPUs (Intel Xeon).", "Together these used 52 vCPU-minutes."]}}